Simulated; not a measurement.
{"formula": "C12H12BIN8Pb", "space_group": "P-1", "property": "band gap under pressure", "method": {"name": "r²SCAN+rVV10, from cells of slightly less and more volume with the shape and atoms relaxed, at 0 K", "program": "dft", "known_error": "In our tests of r²SCAN on nine mostly stiff crystals without moments, the gap's dE/d ln V was on average 1.0 eV from the measured one and its dE/dP 7 meV per GPa, though a soft crystal's error per GPa can be many times that."}, "notes": ["Its molecules, chains or layers are only weakly bound to one another, so the modulus, and any slope per GPa, is rough.", "The slopes leave out spin–orbit coupling, which can change them.", "The remaining notes are on the crystal's structure and ground state.", "Without spin–orbit coupling, the gap in r²SCAN+rVV10 of a halide of Tl or Pb is typically about 10% too narrow.", "With spin–orbit coupling a gap in r²SCAN+rVV10 is usually too narrow, so it needn't be nearer the real one than the gap without."], "caution": "The crystal's structure or ground state is in some doubt; see the notes after the results.", "structure": {"cell": {"a": 8.449, "b": 10.052, "c": 10.88, "alpha": 101.67, "beta": 105.27, "gamma": 103.9}, "sites": [["Pb", "2i", 0.0492, 0.1689, 0.1417], ["B", "2i", 0.2737, 0.3553, 0.7285], ["C", "2i", 0.0309, 0.7536, 0.4529], ["C", "2i", 0.0918, 0.7974, 0.5883], ["C", "2i", 0.1485, 0.1101, 0.7649], ["C", "2i", 0.1651, 0.5742, 0.7655], ["C", "2i", 0.157, 0.6046, 0.9649], ["C", "2i", 0.1868, 0.2848, 0.4718], ["C", "2i", 0.2063, 0.4854, 0.9345], ["C", "2i", 0.286, 0.5456, 0.2937], ["C", "2i", 0.3461, 0.1167, 0.9403], ["C", "2i", 0.4027, 0.2384, 0.9062], ["C", "2i", 0.434, 0.6471, 0.3058], ["C", "2i", 0.4558, 0.4336, 0.2396], ["N", "2i", 0.0465, 0.228, 0.3657], ["N", "2i", 0.1321, 0.6598, 0.8585], ["N", "2i", 0.1471, 0.2983, 0.5849], ["N", "2i", 0.1859, 0.0369, 0.8508], ["N", "2i", 0.212, 0.467, 0.8069], ["N", "2i", 0.2761, 0.2336, 0.7936], ["N", "2i", 0.3007, 0.412, 0.2519], ["N", "2i", 0.4575, 0.4252, 0.7293], ["H", "2i", 0.0303, 0.076, 0.6822], ["H", "2i", 0.0982, 0.7588, 0.3816], ["H", "2i", 0.1551, 0.5857, 0.6674], ["H", "2i", 0.1407, 0.6548, 0.0562], ["H", "2i", 0.2232, 0.8459, 0.6543], ["H", "2i", 0.1706, 0.5593, 0.3116], ["H", "2i", 0.2384, 0.4141, 0.9918], ["H", "2i", 0.3167, 0.3154, 0.4689], ["H", "2i", 0.4082, 0.081, 1.0218], ["H", "2i", 0.4697, 0.7623, 0.3338], ["H", "2i", 0.4923, 0.6505, 0.7915], ["H", "2i", 0.5221, 0.3249, 0.9487], ["I", "2i", 0.3179, 0.0094, 0.2563]], "relaxed_in": "r²SCAN+rVV10", "starting_structure": "a measured one from the Crystallography Open Database"}, "values": {"gap_slope_with_pressure_meV_per_GPa": -140, "gap_slope_with_log_volume_eV": 1.66, "least_direct_gap_slope_with_log_volume_eV": 2.26, "hydrostatic_bulk_modulus_GPa": 11.8}, "ground_state": {"method": "r²SCAN+rVV10", "program": "dft", "energy_above_hull_meV_per_atom": 168, "band_gap_eV": 3.86, "band_gap_with_spin_orbit_eV": 3.39, "magnetic_order": "none"}, "notes_on_the_results": {"notes": ["With 2% less and more volume (steps of 0.02 in ln V), and the shape and atoms relaxed, the pressure changes by +0.26 and −0.22 GPa, which is a bulk modulus of 11.8 GPa. Each 1% of volume changes a by 0.48%, b by 0.15% and c by 0.36%, and the angles too.", "The r²SCAN+rVV10 gap changes by −33 meV when squeezed and by +33 meV when stretched, so dE/d ln V is 1.66 eV and dE/dP is −140.4 meV per GPa.", "The least direct gap changes by −45 meV when squeezed and by +45 meV when stretched, so its dE/d ln V is 2.26 eV and its dE/dP is −192.0 meV per GPa.", "The remaining notes are on the crystal's structure and ground state.", "The ground state's band edges weren't searched for again with spin–orbit coupling, so its gap with that may be too wide."]}, "run_times": {"this_property": ["r²SCAN+rVV10 relaxation in a fixed cell, 11 runs (70 atoms, 60 k-points): from 44 s (1 step) to 3.9 min (8 steps) on 16 vCPUs, summing to 21 min.", "r²SCAN+rVV10 single point with band energies, 3 runs (70 atoms, 12 k-points, bands at 65 k-points): 27 to 31 s each on 16 vCPUs (AMD EPYC), summing to 85 s.", "Together these used 5.9 vCPU-hours."]}}